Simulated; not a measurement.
{"formula": "La2CuNiO6", "space_group": "P-1", "property": "relaxed structure and formation energy", "method": {"name": "r²SCAN+U (U = 2.4 eV on Ni)", "program": "dft", "known_error": "On oxides and halides with a U in our tests, it missed measured formation enthalpies by 0.03 eV per atom and volumes by 1% on average. Its competing phases and elements may have used any of our builds. Put on one zero, their energies agreed within 0.13 meV per atom in nine of ten, but about one magnetic run in fifty ended in another state."}, "notes": ["A learned potential took the relaxation's first steps, and DFT finished it. No distortion of lower symmetry was looked for, except any that an order of spins or orbitals brings, so the crystal may be unstable against one.", "The hull is built from a list of measured and predicted phases of these elements, in the same method. Most of those were relaxed by a learned potential and then loosely by DFT, which in a few left the potential's cell as it was.", "The energies of the metals with a U, and of O₂, F₂ and Cl₂, each have a shift that is fitted to measured formation enthalpies.", "The states at the Fermi level are averaged over about 0.1 eV.", "A label such as O1 counts that element's sites, in the structure's order.", "The formation energy is relative to double hcp La, fcc Cu, Ni's fitted energy and O₂'s fitted energy.", "r²SCAN binds monovalent Cu in oxides too weakly against divalent Cu and the metal, by about 0.1 eV for each Cu atom in our test against measurement. So it makes Cu₂O unstable against CuO and Cu, though the real one is stable.", "r²SCAN+U can choose the wrong magnetic order, or give one to a crystal that really has none."], "caution": "Some of these results are doubtful; see the notes after them.", "structure": {"cell": {"a": 5.401, "b": 5.407, "c": 5.426, "alpha": 91.71, "beta": 119.63, "gamma": 118.14}, "sites": [["La", "2i", 0.4982, 0.7478, 0.2499], ["Cu", "1a", 0, 0, 0], ["Ni", "1g", 0, 0.5, 0.5], ["O", "2i", 0.0156, 0.2942, 0.7879], ["O", "2i", 0.0642, 0.8127, 0.7458], ["O", "2i", 0.4935, 0.7206, 0.7077]], "relaxed_in": "r²SCAN+U (U = 2.4 eV on Ni)", "before_relaxation": {"source": "a calculated one from the Alexandria database", "space_group": "R-3", "cell": {"a": 5.585, "c": 13.161}, "sites": [["La", "6c", 0, 0, 0.2494], ["Cu", "3a", 0, 0, 0], ["Ni", "3b", 0, 0, 0.5], ["O", "18f", 0.0052, 0.4366, 0.7501]]}}, "values": {"formation_energy_eV_per_atom": -2.392, "energy_above_hull_meV_per_atom": 24, "band_gap_eV": 0.0, "states_at_fermi_level_per_eV_per_atom": 0.1, "unenhanced_sommerfeld_coefficient_mJ_per_K2_per_mol_of_atoms": 0.24, "density_g_per_cm3": 7.22, "volume_Å3_per_atom": 11.41, "magnetic_order": "antiferromagnetic", "kind_of_order_is_decided_in_this_method": false, "net_moment_μB_per_formula_unit": 0.0, "dimensions_of_bonding": 3, "is_polar": false, "nearest_neighbours_Å": {"Ni–O": 1.9, "Cu–O": 1.94, "La–O": 2.42}, "neighbours": {"La": "11 O at 2.42 to 2.95 Å [1 more O at 3.13 Å]", "Cu": "6 O (2 at 1.94 and 4 at 1.99 Å) [CuO₆ octahedron]", "Ni": "6 O (2 at 1.90 and 4 at 1.94 Å) [NiO₆ octahedron]", "O1": "1 Ni at 1.94 Å, 1 Cu at 1.99 Å (Ni–O–Cu 165°) and 4 La at 2.50 to 2.95 Å", "O2": "1 Ni at 1.90 Å, 1 Cu at 1.94 Å (Ni–O–Cu 158°) and 3 La (1 at 2.42, 1 at 2.74 and 1 at 2.76 Å)", "O3": "1 Ni at 1.94 Å, 1 Cu at 1.99 Å (Ni–O–Cu 165°) and 4 La at 2.50 to 2.93 Å"}, "shortest_distances_of_other_pairs_Å": {"La–Ni": 3.3, "La–Cu": 3.3, "La–La": 3.77, "Cu–Ni": 3.77}, "lowest_mixture_of_other_formulas": [{"formula": "LaCuO3", "space_group": "R-3c", "share_of_atoms": 0.5, "formation_energy_eV_per_atom": -2.355, "structure_is_from": "the Materials Project"}, {"formula": "LaNiO3", "space_group": "R-3c", "share_of_atoms": 0.5, "formation_energy_eV_per_atom": -2.478, "structure_is_from": "the Materials Project"}], "energy_above_that_mixture_meV_per_atom": 24}, "notes_on_the_results": {"notes": ["The crystal's relaxation began in space group R-3 with 10 atoms in the primitive cell, and didn't keep that symmetry.", "Through its 11 O, La shares faces with 4 La, 3 Cu and 3 Ni, edges with 2 La, 1 Cu and 1 Ni, and corners with 10 La. Through its 6 O, Cu shares faces with 6 La, edges with 2 La, and corners with 6 Ni. Through its 6 O, Ni shares faces with 6 La, edges with 2 La, and corners with 6 Cu.", "Another structure of this formula, one from Alexandria in space group R-3, is level with the crystal, and has nearly the same volume.", "The magnetic order is undecided, since the lowest states are too close to rank with confidence.", "Against the structure on which the magnetic orders were first compared, the lowest one's relaxation strains the crystal by up to 2.2% and shifts atoms by up to 0.16 Å.", "Occupations of the d shells' natural orbitals, out of 1 for each spin, with U = 2.4 eV on Ni: Ni, majority 1.00 × 3, 0.84, 0.72 and minority 1.00, 0.99 × 2, 0.32 × 2.", "The electrons with a U may settle in several states, and this is the lowest that a search found in this cell.", "Its electrons could fill whole bands, but these overlap the next by at least 1.23 eV.", "The crystal comes out as a metal with its U, which suits insulators: a U favours moments, and an order of charges or orbitals that would open a gap can be missed."]}, "run_times": {"relaxation_and_ground_state": ["The learned potential PET-OMat, first guess at the structure, which DFT may not use (10 atoms): 20 s on 4 vCPUs (AMD EPYC).", "r²SCAN+U single point, 18 runs: from 11 s (10 atoms, 4×4×4 k-mesh, spin-polarised) to 25 s (10 atoms, 100 k-points, spin-polarised) on 4 vCPUs (AMD EPYC), summing to 5.7 min.", "r²SCAN+U single point, 6 runs (spin-polarised): from 16 s (10 atoms, 9×9×9 k-mesh) to 53 s (20 atoms, 108 k-points, light settings) on 16 vCPUs (AMD EPYC), summing to 2.5 min.", "r²SCAN+U search for the lowest filling of the orbitals, 4 runs (spin-polarised, light settings): from 16 s (20 atoms, 12 k-points) to 33 s (10 atoms, 3×3×3 k-mesh) on 4 vCPUs (AMD EPYC), summing to 92 s.", "r²SCAN+U single point (10 atoms, 80 k-points, spin-polarised): 80 s on 4 vCPUs (AMD EPYC).", "r²SCAN+U single point, 2 runs (spin-polarised, light settings): 3.6 min (20 atoms, 108 k-points) and 18 min (40 atoms, 54 k-points) on 16 vCPUs (AMD EPYC).", "r²SCAN+U relaxation, 8 runs (spin-polarised): from 21 s (10 atoms, 7×7×7 k-mesh, 6 steps) to 2.8 min (10 atoms, 7×7×7 k-mesh, 13 steps) on 16 vCPUs (AMD EPYC), summing to 12 min.", "r²SCAN+U single point with band energies (20 atoms, 500 k-points, bands at 454 k-points, spin-polarised): 2.1 min on 16 vCPUs (AMD EPYC).", "Together these used 11 vCPU-hours."]}}